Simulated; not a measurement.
{"formula": "GaV3O8", "space_group": "Cm", "property": "lattice thermal conductivity", "of": {"temperature_K": 300}, "method": {"name": "harmonic phonons by finite displacements in r²SCAN+U", "program": "Our DFT code for the forces and phonopy 4.13 for the interpolation, with our own scripts for the force constants and sums", "known_error": "In our tests of r²SCAN, 11 of 136 crystals with a measured structure had an imaginary mode, and in 7 crystals whose lowest mode was at 20i to 73i cm⁻¹, VASP's lay within 9 cm⁻¹ of it."}, "notes": ["The remaining notes are on the crystal's structure and ground state.", "r²SCAN+U can choose the wrong magnetic order, or give one to a crystal that really has none.", "A U can give moments to a compound with one d electron that really has none, as it does the metal SrVO₃, and VO₂, whose ions really pair."], "caution": "Some of these results are doubtful; see the notes after them.", "values": {"conductivity_W_per_m_K": null}, "structure": {"cell": {"a": 11.843, "b": 3.723, "c": 6.477, "beta": 106.95}, "sites": [["Ga", "2a", 0, 0, 0], ["V", "2a", 0.0914, 0, 0.5696], ["V", "2a", 0.3017, 0, 0.0346], ["V", "2a", 0.3971, 0, 0.6141], ["O", "2a", 0.0618, 0, 0.3034], ["O", "2a", 0.1511, 0, 0.9446], ["O", "2a", 0.2566, 0, 0.6487], ["O", "2a", 0.3377, 0, 0.3016], ["O", "2a", 0.4578, 0, 0.9492], ["O", "2a", 0.5629, 0, 0.6119], ["O", "2a", 0.8309, 0, 1.0017], ["O", "2a", 0.9412, 0, 0.6532]], "relaxed_in": "r²SCAN+U (U = 1 eV on V)", "starting_structure": "a calculated one from the Alexandria database"}, "ground_state": {"method": "r²SCAN+U", "program": "our DFT code", "energy_above_hull_meV_per_atom": 32, "magnetic_order": "ferromagnetic", "kind_of_order_is_decided_in_this_method": false}, "notes_on_the_results": {"notes": ["No conductivity was calculated, since the Boltzmann equation needs every phonon to be real.", "There are imaginary modes at 4 of the 6 wavevectors that were calculated. The lowest calculated mode is 40i cm⁻¹ at Γ. It has 90% of its kinetic energy on V, and moves the atoms mostly along b. V moves furthest. So the crystal would distort at 0 K, unless zero-point motion prevents it. Heat can make such a structure stable, which harmonic phonons can't show.", "The remaining notes are on the crystal's structure and ground state.", "Another structure of this formula, one from Alexandria in space group Cm too, with much the same sites, lies 5 meV per atom below the crystal.", "The magnetic order is undecided, since the lowest states are too close to rank with confidence."]}, "run_times": {"this_property": ["Our DFT code, r²SCAN+U single point, 193 runs (spin-polarised): from 34 s (12 atoms, 512 k-points) to 3.0 min (24 atoms, 256 k-points) on 16 vCPUs (AMD EPYC), summing to 5.2 h.", "Our DFT code, PBEsol+U single point, 5 runs (12 atoms, spin-polarised): from 8 s (36 k-points, light settings) to 32 s (288 k-points) on 4 vCPUs (AMD EPYC), summing to 73 s.", "Our DFT code, PBEsol+U search for the lowest filling of the orbitals, 2 runs (12 atoms, 30 k-points, spin-polarised, light settings): 8 to 31 s each on 4 vCPUs (AMD EPYC).", "Our DFT code, PBEsol+U relaxation (12 atoms, 144 k-points, spin-polarised, 7 steps): 19 s on 16 vCPUs (AMD EPYC).", "Our DFT code, PBEsol+U single point with band energies, 3 runs (12 atoms, 288 k-points, spin-polarised): from 16 s (bands at 11 k-points) to 29 s (bands at 239 k-points) on 16 vCPUs (AMD EPYC), summing to 64 s.", "Our DFT code, PBEsol+U DFPT permittivity and Born charges with their ground state (12 atoms, 288 k-points, 288-point k-mesh for the field's response in a reduced basis, 672-point k-mesh for the sum of the electric susceptibility, spin-polarised): 5.2 min on 16 vCPUs (AMD EPYC).", "phonopy, phonon spectrum and thermal properties from given force constants (12 atoms): 16 s on 4 vCPUs (Intel Xeon).", "phonopy, phonon density of states from given force constants (12 atoms): 7 s on 4 vCPUs (Intel Xeon).", "Together these used 86 vCPU-hours."]}}